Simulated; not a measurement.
{"formula": "Sc9Te2", "space_group": "Cmc2_1", "property": "relaxed structure and formation energy", "method": {"name": "r²SCAN", "program": "dft", "known_error": "On alloys and other crystals with few anions or none in our tests, it missed measured formation enthalpies by 0.05 eV per atom and volumes by 1.5% on average. Its competing phases and elements may have used any of our builds. Put on one zero, their energies agreed within 0.13 meV per atom in nine of ten, but about one magnetic run in fifty ended in another state."}, "notes": ["A learned potential took the relaxation's first steps, and DFT finished it. No distortion of lower symmetry was looked for, except any that an order of spins or orbitals brings, so the crystal may be unstable against one.", "The values with spin–orbit coupling rest on a further run, with no atom moved and the spins started along c. All the others leave it out.", "The hull is built from a list of measured and predicted phases of these elements, in the same method. Most of those were relaxed by a learned potential and then loosely by DFT, which in a few left the potential's cell as it was.", "In our tests the cohesive energies of 22 transition metals missed by 0.4 eV per atom on average, and a compound carries its elements' errors in proportion.", "The states at the Fermi level are averaged over about 0.1 eV.", "A label such as Sc1 counts that element's sites, in the structure's order.", "The formation energy is relative to hcp Sc (ferromagnetic in r²SCAN, unlike the real metal; the moments lower that metal by about 40 meV per Sc atom) and trigonal Te.", "Our list of phases has no other structure of this formula, so none was compared."], "caution": "Some of these results are doubtful; see the notes after them.", "structure": {"cell": {"a": 7.769, "b": 15.61, "c": 17.397}, "sites": [["Sc", "4a", 0, 0.0144, 0], ["Sc", "4a", 0, 0.068, 0.2078], ["Sc", "4a", 0, 0.1368, 0.768], ["Sc", "4a", 0, 0.1825, 0.3692], ["Sc", "4a", 0, 0.2251, 0.5907], ["Sc", "4a", 0, 0.2647, 0.0777], ["Sc", "4a", 0, 0.3254, 0.8626], ["Sc", "4a", 0, 0.3872, 0.3067], ["Sc", "4a", 0, 0.4234, 0.715], ["Sc", "4a", 0, 0.4755, 0.4862], ["Sc", "8b", 0.2176, 0.0117, 0.3446], ["Sc", "8b", 0.2179, 0.2384, 0.2321], ["Sc", "8b", 0.2191, 0.1744, 0.9248], ["Sc", "8b", 0.2189, 0.4259, 0.1514], ["Te", "8b", 0.2469, 0.3802, 0.59], ["Te", "8b", 0.2485, 0.3694, 0.9868]], "relaxed_in": "r²SCAN", "before_relaxation": {"source": "a calculated one from the Materials Project", "space_group": "Cmc2_1", "cell": {"a": 7.774, "b": 15.574, "c": 17.345}, "sites": [["Sc", "4a", 0, 0.0157, 0], ["Sc", "4a", 0, 0.0684, 0.2079], ["Sc", "4a", 0, 0.1374, 0.7673], ["Sc", "4a", 0, 0.1819, 0.3693], ["Sc", "4a", 0, 0.224, 0.5906], ["Sc", "4a", 0, 0.2657, 0.0774], ["Sc", "4a", 0, 0.3264, 0.863], ["Sc", "4a", 0, 0.3872, 0.3071], ["Sc", "4a", 0, 0.4227, 0.7152], ["Sc", "4a", 0, 0.474, 0.4857], ["Sc", "8b", 0.2165, 0.0105, 0.3439], ["Sc", "8b", 0.2171, 0.2391, 0.2327], ["Sc", "8b", 0.2183, 0.1755, 0.9242], ["Sc", "8b", 0.2199, 0.4269, 0.152], ["Te", "8b", 0.2467, 0.3793, 0.59], ["Te", "8b", 0.2485, 0.3706, 0.9869]]}}, "values": {"formation_energy_eV_per_atom": -0.506, "energy_above_hull_meV_per_atom": 1, "cohesive_energy_eV_per_atom": 4.21, "band_gap_eV": 0.0, "states_at_fermi_level_per_eV_per_atom": 0.69, "unenhanced_sommerfeld_coefficient_mJ_per_K2_per_mol_of_atoms": 1.62, "density_g_per_cm3": 4.15, "volume_Å3_per_atom": 23.97, "magnetic_order": "ferrimagnetic", "kind_of_order_is_decided_in_this_method": false, "net_moment_μB_per_formula_unit": 0.11, "formation_energy_with_spin_orbit_eV_per_atom": -0.502, "band_gap_with_spin_orbit_eV": 0.0, "states_at_fermi_level_with_spin_orbit_per_eV_per_atom": 0.69, "dimensions_of_bonding": 3, "is_polar": true, "nearest_neighbours_Å": {"Sc–Te": 2.94, "Sc–Sc": 2.99}, "neighbours": {"Sc1": "4 Te at 3.00 Å and 7 Sc (4 at 3.21 to 3.29 and 3 at 3.69 to 3.71 Å)", "Sc2, Sc4, Sc7 and Sc9": "2 Te at 2.94 to 2.98 Å and 8 Sc at 2.99 to 3.37 Å", "Sc3 and Sc8": "11 Sc at 3.00 to 3.41 Å", "Sc5": "4 Te (2 at 3.04 and 2 at 3.09 Å) and 5 Sc (2 at 3.34 and 3 at 3.38 Å)", "Sc6": "4 Te (2 at 2.98 and 2 at 3.01 Å) and 6 Sc (2 at 3.20, 2 at 3.30 and 2 at 3.46 Å)", "Sc10": "4 Te (2 at 3.03 and 2 at 3.10 Å) and 8 Sc at 3.35 to 3.78 Å", "Sc11 and Sc12": "11 Sc at 3.00 to 3.65 Å and 1 Te at 3.10 Å", "Sc13": "2 Te at 3.01 and 3.24 Å and 10 Sc at 3.10 to 3.65 Å", "Sc14": "2 Te at 3.00 and 3.22 Å and 11 Sc at 3.11 to 3.69 Å", "Te1 and Te2": "9 Sc at 2.94 to 3.24 Å"}, "lowest_mixture_of_other_formulas": [{"formula": "Sc8Te3", "space_group": "C2/m", "share_of_atoms": 0.667, "formation_energy_eV_per_atom": -0.761, "structure_is_from": "the Materials Project"}, {"formula": "Sc", "share_of_atoms": 0.333}], "energy_above_that_mixture_meV_per_atom": 1}, "notes_on_the_results": {"notes": ["Another order lies about as low in the rougher runs, and the net moment is small, so the kind of order isn't decided.", "Through their 1 to 4 Te, Sc1, Sc2, Sc4 to Sc7 and Sc9 to Sc14 each share edges with 0 to 8 Sc, and corners with 8 to 16 Sc (Sc–Te–Sc 60 to 147°).", "The relaxed crystal is itself among the listed phases, one from the Materials Project, and the Materials Project or the COD lists a sample in its space group.", "DFT often gives a metal weak moments that the real one lacks, so this one's may not be real."]}, "run_times": {"relaxation_and_ground_state": ["The learned potential PET-MAD, first guess at the structure, which DFT may not use (44 atoms): 13 s on 4 vCPUs (AMD EPYC).", "r²SCAN single point, 47 runs: from 36 s (44 atoms, 48 k-points, light settings) to 12 min (44 atoms, 48 k-points, spin-polarised, light settings) on 16 vCPUs (AMD EPYC), summing to 5.4 h.", "r²SCAN single point (88 atoms, 60 k-points, spin-polarised): 10 min on 32 vCPUs (AMD EPYC).", "r²SCAN relaxation (44 atoms, 48 k-points, spin-polarised, 5 steps): 7.5 min on 16 vCPUs (AMD EPYC).", "r²SCAN single point with band energies (44 atoms, 120 k-points, bands at 72 k-points, spin-polarised): 10 min on 16 vCPUs (AMD EPYC).", "r²SCAN single point with density of states (44 atoms, 24 k-points, 192-point k-mesh for the density of states, spin-polarised): 5.3 min on 16 vCPUs (AMD EPYC).", "r²SCAN+SOC single point with density of states (44 atoms, 24 k-points, 192-point k-mesh for the density of states): 1.9 h on 16 vCPUs (AMD EPYC).", "Together these used 128 vCPU-hours."]}}